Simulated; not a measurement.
{"formula": "Ba2AgScO4", "space_group": "P4/mmm", "property": "band gap under pressure", "method": {"name": "r²SCAN, from cells of slightly less and more volume with the shape and atoms relaxed, at 0 K", "program": "dft", "known_error": "In our tests of r²SCAN on nine mostly stiff crystals without moments, the gap's dE/d ln V was on average 1.0 eV from the measured one and its dE/dP 7 meV per GPa, though a soft crystal's error per GPa can be many times that."}, "notes": ["The remaining notes are on the crystal's structure and ground state.", "r²SCAN puts Cu's and Ag's filled d levels too high, so such a compound's gap is typically 0.8 to 1.5 eV too narrow, and can close."], "caution": "Some of these results are doubtful; see the notes after them.", "values": {"gap_slope_with_pressure_meV_per_GPa": -10.3, "gap_slope_with_log_volume_eV": 0.94, "least_direct_gap_slope_with_log_volume_eV": -0.42, "hydrostatic_bulk_modulus_GPa": 91.2}, "structure": {"cell": {"a": 4.122, "c": 8.411}, "sites": [["Ag", "1a", 0, 0, 0], ["Ba", "2h", 0.5, 0.5, 0.2794], ["Sc", "1b", 0, 0, 0.5], ["O", "2e", 0, 0.5, 0.5], ["O", "2g", 0, 0, 0.2394]], "relaxed_in": "r²SCAN", "starting_structure": "a calculated one, made by putting other elements into a structure from the Materials Project or the Crystallography Open Database and relaxing it with the learned potential PET-OMat"}, "ground_state": {"method": "r²SCAN", "program": "dft", "energy_above_hull_meV_per_atom": 0, "band_gap_eV": 2.33, "magnetic_order": "none"}, "notes_on_the_results": {"notes": ["With 2% less and more volume (steps of 0.02 in ln V), and the shape and atoms relaxed, the pressure changes by +1.90 and −1.75 GPa, which is a bulk modulus of 91.2 GPa. Each 1% of volume changes a by 0.34% and c by 0.31%.", "The r²SCAN gap changes by −20 meV when squeezed and by +18 meV when stretched, so dE/d ln V is 0.94 eV and dE/dP is −10.3 meV per GPa.", "The least direct gap changes by +9 meV when squeezed and by −7 meV when stretched, so its dE/d ln V is −0.42 eV and its dE/dP is 4.6 meV per GPa.", "A slope of under 1 eV in the volume is within the method's error, so even its sign is unsure."]}, "run_times": {"this_property": ["r²SCAN relaxation in a fixed cell, 5 runs (8 atoms, 294 k-points): from 10 s (1 step) to 20 s (4 steps) on 4 vCPUs (AMD EPYC), summing to 74 s.", "r²SCAN single point with band energies, 3 runs (8 atoms, 64 k-points, bands at 26 k-points): 7 to 8 s each on 4 vCPUs (AMD EPYC), summing to 22 s.", "Together these used 6.4 vCPU-minutes."]}}